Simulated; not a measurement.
{"formula": "LaYIrGe2", "space_group": "C2/m", "property": "Bader charges", "method": {"name": "r²SCAN, with Bader's analysis of the density", "program": "our DFT code", "known_error": "In our tests on over 100 crystals, our DFT code's and VASP's mean charges of an element differed by 0.01 e in the median, and by about 0.3 e at most, in perchlorates, where our DFT code's match a calculation with all the electrons."}, "notes": ["Sites are numbered by element in the order of the structure's list, and are given only where an element's atoms differ by 0.05 e or more.", "A Bader charge is not an oxidation state: in a salt it's usually smaller, and in an alloy it also counts how the atoms share the space.", "Our own script averages the atoms' charges, and gives any maximum of the density on a bond between two like atoms of a non-metal or metalloid to those atoms.", "Electrons between the atoms, as in an electride, count as an atom's unless the density has a maximum there.", "The values leave out spin–orbit coupling."], "structure": {"cell": {"a": 10.981, "b": 4.239, "c": 11.094, "beta": 116.69}, "sites": [["La", "4i", 0.2062, 0, 0.1494], ["Y", "4i", 0.4105, 0, 0.6087], ["Ir", "4i", 0.0552, 0, 0.8018], ["Ge", "4i", 0.1165, 0, 0.6076], ["Ge", "4i", 0.4574, 0, 0.0875]], "relaxed_in": "r²SCAN", "starting_structure": "a calculated one from the Open Quantum Materials Database"}, "values": {"mean_charges_e": {"La": 1.57, "Y": 1.68, "Ir": -1.54, "Ge": -0.86}, "charges_of_unlike_sites_e": {"Ge1": -1.19, "Ge2": -0.53}, "mean_basin_volumes_Å3": {"La": 21.9, "Y": 16.9, "Ir": 26.9, "Ge": 24.8}}, "ground_state": {"method": "r²SCAN", "program": "our DFT code", "energy_above_hull_meV_per_atom": 21, "magnetic_order": "none"}, "run_times": {"this_property": ["Our DFT code, r²SCAN single point with Bader charges (10 atoms, 450 k-points): 20 s on 16 vCPUs (AMD EPYC)."]}}